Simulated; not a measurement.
{"formula": "Fr2UBr6", "space_group": "Fm-3m", "property": "orbital make-up of the electronic states", "method": {"name": "r²SCAN+U (U = 1 eV on uranium), with Löwdin's projections of the states", "program": "dft", "known_error": "We haven't tested it with a U on an f shell, and without a U another choice of orbitals often changes a share by 10 to 60% of itself, and typically moves a centre by 0.1 eV, or by 0.3 for an early metal's d and 0.7 for a metal's p."}, "notes": ["The DFT code projects the states on free atoms' orbitals, made orthogonal by Löwdin's method, and our own script averages over energy, so counts and shares are approximate.", "A shell's centre is the mean energy of the middle 80% of its filled states, over all its element's atoms, and its marks are the means around their 10% and 90% points. Its count includes its share of the bonds, so a formally empty shell has one too.", "Energies are from the valence-band top, and states are counted down to −12 eV, or −17 for U 6d and Br 4p. A shell may have gaps between its marks, so its centre is a mean and needn't be a level. Weight in a distant band can pull a mark far out, and the centre too.", "The U lowers the filled states of the shell that it acts on and raises the empty ones, so these figures depend on its size.", "In reality the 5f states of U are much changed by spin–orbit coupling and by correlation, which are left out, so their figures are only a rough guide.", "The shares of the highest filled and the lowest empty state are means over any states that are degenerate with them. Those within 0.3 eV can differ, since a flatter band nearby can outweigh that state.", "The rest of the states lies in shells that aren't named, such as most elements' outer s, or in no orbital, as between the atoms. Most metals' empty p shells aren't projected on, so their neighbours' counts and shares take in part of that weight.", "The d shell of U is wide enough to take in part of the neighbours' states, so its weight in the filled states can be too high.", "These states are calculated without spin–orbit coupling, which would split Br 4p.", "The remaining notes are on the crystal's structure and ground state.", "Nearly all the compounds of Fr from which the hull is built are copies of like elements' compounds, so a missing competing phase is likelier than usual.", "The ground state's moments on uranium are the spins alone, without the orbital moments that spin–orbit coupling brings. The real moments on uranium, and their order, may be quite different, or they may vanish.", "In our tests on UO₂, CeO₂ and CeF₃, the gap in r²SCAN+U was about 1 to 3 eV too narrow (against the measured gaps in Chen and Kaltsoyannis, J. Phys. Chem. C 126, 11426, 2022; Lukens et al., Chemical Science, 2023; and Itoh et al., Journal of Luminescence, 2009).", "With spin–orbit coupling a gap in r²SCAN+U is usually too narrow, so it needn't be nearer the real one than the gap without.", "r²SCAN+U can choose the wrong magnetic order, or give one to a crystal that really has none."], "caution": "The crystal's structure or ground state is in some doubt; see the notes after the results.", "values": {"filled_shells": {"U 6d": {"electrons_per_atom": 2.3, "centre_eV": null, "lower_mark_eV": null, "upper_mark_eV": -2.2}, "U 5f": {"electrons_per_atom": 2.8, "centre_eV": -0.73, "lower_mark_eV": -1.8, "upper_mark_eV": -0.1}, "Br 4p": {"electrons_per_atom": 5.4, "centre_eV": -1.88, "lower_mark_eV": -2.9, "upper_mark_eV": -1.1}}, "shares_within_0.3_eV_of_the_valence_band_top_percent": {"U 5f": 78, "Br 4p": 21, "the rest": 1}, "shares_within_0.3_eV_of_the_conduction_band_bottom_percent": {"U 5f": 85, "Br 4p": 14, "the rest": 2}, "shares_of_the_highest_filled_state_percent": {"U 5f": 73, "Br 4p": 27}, "shares_of_the_lowest_empty_state_percent": {"U 5f": 87, "Br 4p": 11, "the rest": 2}, "other_spins_edge_below_the_valence_band_top_eV": 0.91, "other_spins_edge_above_the_conduction_band_bottom_eV": 1.01, "top_and_bottom_have_opposite_spins": false}, "structure": {"cell": {"a": 11.332}, "sites": [["Fr", "8c", 0.25, 0.25, 0.25], ["U", "4a", 0, 0, 0], ["Br", "24e", 0.2462, 0, 0]], "relaxed_in": "r²SCAN+U (U = 1 eV on uranium)", "starting_structure": "a guess, made by putting other elements into another crystal's structure, with its cell estimated from like compounds, by learned potentials and a fit to DFT's volumes"}, "ground_state": {"method": "r²SCAN+U", "program": "dft", "energy_above_hull_meV_per_atom": 0, "magnetic_order": "ferromagnetic", "kind_of_order_is_decided_in_this_method": false}, "notes_on_the_results": {"notes": ["Part of U 6d lies far down, among the s bands, which pull its lower mark down to −14.2 eV, and can pull its centre too, which comes out at −4.22 eV, so neither is given as a value.", "The remaining notes are on the crystal's structure and ground state.", "The magnetic order is undecided, since the lowest states are too close to rank with confidence. The spins lie 8.0 Å or more apart and hardly couple, so they would be paramagnetic at all but the lowest temperatures.", "The gap depends on the order: in r²SCAN+U and on the same k-points, another state, with opposed spins and no net moment, has a gap that is 0.09 eV wider.", "An order of the f orbitals strains the crystal by up to 0.3%, which is averaged out in the structure that is given.", "The electrons with a U may settle in several states, and this is the lowest that a search found in this cell."]}, "run_times": {"this_property": ["r²SCAN+U single point with density of states (9 atoms, 5×5×5 k-mesh, 10×10×10 k-mesh for the density of states, spin-polarised): 46 s on 16 vCPUs (Intel Xeon)."]}}